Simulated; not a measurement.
{"formula": "Na2InPuBr6", "space_group": "R3", "property": "refractive index and optical absorption", "method": {"name": "r²SCAN+rVV10 by independent particles, moved to HSE06's gap, without excitons, local fields, phonons or spin–orbit coupling", "program": "dft", "known_error": "We have no test on magnets, and in our tests on 54 other crystals with direct gaps over 1.2 eV, it missed the refractive index measured below the gap by 3% on average."}, "notes": ["Spin–orbit coupling, which is left out, splits a partly filled f shell, and may change the gap and this spectrum markedly.", "The onsets share the error of HSE06's gap. We have no test on such magnets, and in our tests on four magnetic dioxides of actinides HSE06 missed the measured gap by 0.3 eV on average.", "Coordinates of k are in the reciprocal axes of the conventional cell.", "The remaining notes are on the crystal's structure and ground state.", "A partly filled 5f shell has several states in r²SCAN, and a calculation can end in one that is up to 0.1 eV per atom above the lowest, with another gap and another ranking of the magnetic orders.", "r²SCAN puts the filled 5f levels of plutonium too high and the empty ones too low, so the real gap may be much wider than r²SCAN's, as it was by 1.5 to 2 eV in our tests of three dioxides.", "With spin–orbit coupling a gap in r²SCAN+rVV10 is usually too narrow, so it needn't be nearer the real one than the gap without.", "r²SCAN+rVV10 can choose the wrong magnetic order, or give one to a crystal that really has none."], "caution": "Some of these results are doubtful; see the notes after them.", "structure": {"cell": {"a": 7.484, "c": 20.307}, "sites": [["Na", "3a", 0, 0, 0], ["Na", "3a", 0, 0, 0.4845], ["In", "3a", 0, 0, 0.1975], ["Pu", "3a", 0, 0, 0.6778], ["Br", "9b", -0.0036, 0.3403, 0.4165], ["Br", "9b", 0.0148, 0.6113, 0.2527]], "relaxed_in": "r²SCAN+rVV10", "starting_structure": "a calculated one from the Alexandria database"}, "values": {"refractive_index_at_long_wavelengths": 1.83, "electronic_permittivity": 3.37, "refractive_index_at_589_nm": 1.89, "refractive_index_at_589_nm_by_polarisation": {"across c": 1.89, "along c": 1.88}, "birefringence_at_long_wavelengths": 0.011, "birefringence_at_589_nm": 0.011, "abbe_number": null, "onset_of_direct_absorption_at_1_per_μm_eV": 2.89, "onset_above_band_gap_eV": 0.17, "onset_of_direct_absorption_at_10_per_μm_eV": 5.01, "direct_absorption_at_589_nm_per_μm": 0, "efficiency_of_an_ideal_solar_cell_0.5_μm_thick_by_direct_absorption_percent": 4.9}, "ground_state": {"method": "r²SCAN+rVV10", "program": "dft", "energy_above_hull_meV_per_atom": 41, "magnetic_order": "ferromagnetic", "kind_of_order_is_decided_in_this_method": false}, "notes_on_the_results": {"notes": ["Every transition is moved up by 1.64 eV, which makes the least direct gap 2.74 eV, as in HSE06. The band gap in HSE06 is 2.71 eV, and without phonons nothing is absorbed between the two.", "The transition across r²SCAN+rVV10's least direct gap, at the zone-boundary point k = (0, 0.5, 1), is forbidden or nearly so: its Kane energy 2|p|²/m is under 0.01 eV. No transition at that point up to 3.0 eV higher has a mean Kane energy of 1 eV.", "The polarisations' onsets lie close together: their spread, from where one reaches 1 per μm to where all do, is 0.04 eV.", "Up to 10 eV, the mean ε₂, smoothed by 0.1 eV, has peaks of 0.24 at 3.4 eV, 3.4 at 5.8 eV and 4.4 at 7.9 eV.", "The mean index rises by 0.0453 from 656 to 486 nm, for an Abbe number of 19.6, which doesn't count, since the crystal absorbs at or near those wavelengths.", "Sunlight (AM1.5G) offers 3.9 mA/cm² above the band gap of 2.71 eV, of which a film 500 nm thick on a mirror, with no reflection at its front, absorbs 2.2. With only the radiative loss of a perfect absorber with that gap, a film's efficiency would be 4.9%. That is as uncertain as the absorption near the edge.", "The shift exceeds the gap that it corrects, so the strength of the absorption near the edge is uncertain. Where that absorption is strong, the index is uncertain too, even at long wavelengths. In a magnet one shift for all transitions is crude, and those within an ion's own shell, which colour many such crystals, are missing. Its magnetic order, with its orbitals, has less symmetry than the given structure, and so adds to any difference between polarisations. Domains, or warmth, would average that part out. With Pu, spin–orbit coupling could lower the edge by anything from almost nothing to about 1.2 eV, and no value from this spectrum is corrected for that. If p, d or f levels of Pu form a band edge, spin–orbit coupling mixes them, which can brighten a weak or forbidden transition, though not one that parity forbids. r²SCAN+rVV10 misplaces the f levels of Pu, so the transitions from or to them are unreliable.", "The order of its spins splits polarisations that the given structure makes alike, so the spread of the onsets is unsure, and the birefringence may owe something to that order.", "The remaining notes are on the crystal's structure and ground state.", "The ground state's moments on plutonium are the spins alone, without the orbital moments that spin–orbit coupling brings. The real moments on plutonium, and their order, may be quite different, or they may vanish.", "The magnetic order is undecided, since the lowest states are too close to rank with confidence.", "A distortion to a lower symmetry strains the crystal by up to 0.4% and shifts atoms by up to 0.04 Å, which is averaged out in the structure that is given."]}, "run_times": {"this_property": ["HSE06 single point with band energies, 2 runs (10 atoms, 3×3×3 k-mesh, bands at 8 k-points, spin-polarised): 12 to 13 min each on 16 vCPUs (Intel Xeon).", "PBEsol+U single point, 3 runs (10 atoms, 8 k-points, spin-polarised): 13 to 65 s each on 4 vCPUs (Intel Xeon), summing to 2.1 min.", "PBEsol+U search for the lowest filling of the orbitals (10 atoms, 8 k-points, spin-polarised, light settings): 76 s on 4 vCPUs (Intel Xeon).", "r²SCAN+rVV10 single point with independent-particle optics, with its SCF unconverged (10 atoms, 5×5×5 k-mesh, 69 empty bands, spin-polarised): 7.3 min on 16 vCPUs (Intel Xeon).", "r²SCAN+rVV10 single point with independent-particle optics, 2 runs (10 atoms, 5×5×5 k-mesh, spin-polarised): 13 min (1 k-point for the optics, 29 empty bands) and 21 min (69 empty bands, k·p interpolation between the k-points) on 16 vCPUs (Intel Xeon).", "Together these used 18 vCPU-hours."]}}